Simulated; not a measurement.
{"property": "XPS core-level shifts at a defect", "host": "wurtzite AlN", "formula": "AlN", "space_group": "P6_3mc", "defect": "an interstitial O", "symbol": "O_i(-2)", "charge": -2, "series": ["Core-level shifts of O in wurtzite AlN", "Core-level shifts of the host's atoms around an interstitial guest in wurtzite AlN"], "method": "Every value is calculated by DFT, and not measured, in the plane-wave PAW program VASP 6.6.1. The cell has 160 sites, on a lattice from r²SCAN in our DFT code, with one mean-value k-point, a cutoff of 410 eV and the PAW files Al_GW, N and O. The start is the lowest state of this charge in an earlier search of many sites, shapes and spins, in r²SCAN and HSE06. Its relaxation is in the meta-GGA r²SCAN, as a closed shell. That state's bonds, charges and core levels are used to choose at most three atoms, within 5.5 Å of the defect. On that structure, r²SCAN, the screened hybrid HSE06 and the GGA PBEsol give each one's binding energy as the difference of two total energies (ΔSCF), without and with a whole core hole. Its electron leaves the cell, the valence electrons relax, and the atoms and the other core electrons are held. The hole has no spin, and there is no spin–orbit coupling. Such an energy holds a constant of the PAW file, so only its shift is given, from a reference in the same supercell. Our own code aligns each cell with the perfect one by its far atoms' core levels, and takes out the potential of a charged defect's images, as Kumagai and Oba's point charges (Phys. Rev. B 89, 195205) in the crystal's calculated static permittivity. Bader charges are from critic2, with the smooth valence density summed in the whole density's basins, so they can differ from all-electron ones. The warm-ups start from neutral atoms' density, which in a charged cell draws a harmless warning from VASP's mixer (BRMIX).", "definitions": "A positive shift is to a higher binding energy. It's that between two peaks of one sample, with one Fermi level, in the limit of few defects. A defect that moves the Fermi level also moves all the peaks together, which isn't counted. A charged defect's own potential is counted, with no screening by free carriers or by a nearby defect of the other sign. The initial-state part is from the Kohn–Sham core level in the ground state, and the screening part is the rest, which is negative where the electrons screen the hole better than at the reference. The final state is the one that an SCF with a closed shell reached, and there are no satellites, widths or intensities. Few atoms lie beside a dilute defect, so a shift doesn't show that its peak could be seen. A small v is a vacancy.", "lab_check": "This method missed its lab check, whose mark was a mean miss of 25%. On 36 shifts of a host's atom with one or two known bonds changed, r²SCAN's mean miss was 0.63 eV, or 56% of the measured shifts' mean size (59% in HSE06 and 52% in PBEsol). Of the 34 that were measured at 0.3 eV or more, it gave 33 the right sign and 1 almost no shift, but it gave the smaller shift of Si–H in silicon the wrong sign. All are lines of O, C, Si, Ge or As, so no metal's line was checked, and none was measured at a lone defect in a bulk crystal. They are of the same bond at a surface, at an interface or in a film, where its strain, screening and charge differ. Our shift was too large in 13 of the 14 where our defect was charged (mostly O–H), and too small in 15 of the 22 where it was neutral. On 6 shifts between two forms of a guest, mostly in heavily doped or implanted samples, r²SCAN's mean miss was 2.55 eV (89%), with every sign right. Most of that miss is from two shifts in SiO₂ between forms of opposite charge, which it made about 2.5 times too large.", "known_error": "In our tests in r²SCAN, a cell about twice as large moved 35 shifts at 16 charged defects by a mean 0.02 eV (1.5% of their mean size) and at most 0.08, and 12 shifts at 6 neutral ones by a mean 0.04 eV (6%) and at most 0.15, at a deep defect in silicon. A cutoff of 600 eV with harder PAW files for the light elements moved 20 shifts by a mean 0.01 eV (0.7%). Like atoms' core levels in the perfect cells differ by up to 0.04 eV, and mostly by under 0.01, so a shift of under 0.1 eV means little. Searching 47 defects again, with three times the random moves, found a state that was over 0.1 eV lower at 5 of their 154 stable charges (3%), all in oxides.", "notes": ["In our tests on a few gas molecules, the frozen core of this PAW file for Al put two Al 2p shifts a mean 0.15 eV (12%) off all-electron ΔSCF's in PySCF."], "lines": [{"line": "O 1s", "atom": "O1", "which": "the defect's own O", "neighbours_in_r²SCAN": "3 Al at 1.79 Å", "Bader_charge_in_r²SCAN_e": -1.71, "against": "the line of O_N(+1) in the same crystal", "shift_eV": {"r²SCAN": -5.55, "HSE06": -5.53, "PBEsol": -5.21}, "agreement_between_methods": "The three methods agree on the sign. They span 0.34 eV, or 6% of their mean size.", "parts_in_r²SCAN_eV": {"initial_state": -5.91, "screening": 0.36}, "alignment_and_images_included_in_r²SCAN_eV": -1.18, "reference_sites_in_r²SCAN": [{"neighbours": "4 Al at 1.95 to 1.98 Å", "Bader_charge_e": -1.74}]}, {"line": "Al 2p", "atom": "Al2", "which": "the Al whose bonds the defect changes most, or one of several such, which is on or near a site of its own, 1.8 Å from the nearest part of the defect", "neighbours_in_r²SCAN": "1 O at 1.79 Å and 4 N at 1.96 to 2.01 Å", "Bader_charge_in_r²SCAN_e": 2.42, "against": "the line of Al in the perfect crystal", "shift_eV": {"r²SCAN": -1.24, "HSE06": -1.26, "PBEsol": -1.23}, "agreement_between_methods": "The three methods agree on the sign. They span 0.03 eV, or 2% of their mean size.", "parts_in_r²SCAN_eV": {"initial_state": -1.2, "screening": -0.04}, "alignment_and_images_included_in_r²SCAN_eV": -0.75, "reference_sites_in_r²SCAN": [{"neighbours": "4 N at 1.89 to 1.90 Å", "Bader_charge_e": 2.4}]}, {"line": "N 1s", "atom": "N8", "which": "of the N at and around the defect, the one with the largest initial-state shift, which is on or near a site of its own, 2.4 Å from the nearest part of the defect", "neighbours_in_r²SCAN": "4 Al at 1.82 to 1.96 Å", "Bader_charge_in_r²SCAN_e": -2.38, "against": "the line of N in the perfect crystal", "shift_eV": {"r²SCAN": -1.71, "HSE06": -1.71, "PBEsol": -1.64}, "agreement_between_methods": "The three methods agree on the sign. They span 0.07 eV, or 4% of their mean size.", "parts_in_r²SCAN_eV": {"initial_state": -1.69, "screening": -0.02}, "alignment_and_images_included_in_r²SCAN_eV": -0.74, "reference_sites_in_r²SCAN": [{"neighbours": "4 Al at 1.89 to 1.90 Å", "Bader_charge_e": -2.4}]}], "structure_in_r²SCAN": {"shape": "One O lies between the sites, with 3 Al at 1.79 Å.", "largest_force_eV_per_Å": 0.03, "triplet_above_the_closed_shell_at_this_structure_and_k_point_eV": 4.8, "nearest_and_most_shifted_atoms": {"columns": "atom, x, y and z (Å from the defect's middle), Bader charge (e), and initial-state shift (eV; Al 2p, N 1s and O 1s) from its own site in the perfect crystal, or for one of the defect's own atoms from its reference", "rows": ["O1 0.000 0.000 0.000 -1.71 -5.91", "Al2 0.001 -1.650 -0.685 +2.42 -1.20", "Al3 -1.429 0.824 -0.687 +2.42 -1.18", "Al4 1.430 0.825 -0.686 +2.42 -1.18", "N5 -1.683 0.970 1.298 -2.36 -1.62", "N6 1.684 0.970 1.298 -2.37 -1.61", "N7 0.002 -1.948 1.298 -2.37 -1.60", "N8 1.668 -0.965 -1.451 -2.38 -1.69", "N9 -1.666 -0.966 -1.453 -2.38 -1.68", "N10 0.001 1.927 -1.454 -2.38 -1.68", "Al11 0.001 1.740 1.714 +2.40 -0.83", "Al12 -1.511 -0.876 1.717 +2.40 -0.81", "Al13 1.514 -0.876 1.718 +2.40 -0.81", "Al14 3.126 -1.806 -0.768 +2.40 -1.09", "Al15 -3.124 -1.807 -0.771 +2.40 -1.09", "Al16 0.000 3.611 -0.771 +2.40 -1.07", "Al17 -3.176 1.835 1.790 +2.39 -1.22", "Al18 3.178 1.836 1.790 +2.39 -1.22"]}, "references": {"O_N(+1)": "One O lies on a 4-fold site of N, with 4 Al at 1.95 to 1.98 Å."}, "primitive_cell_Å": ["3.1071 0.0000 0.0000", "-1.5536 2.6908 0.0000", "0.0000 0.0000 4.9789"], "supercell_matrix": [[-4, 0, 0], [1, -2, 2], [2, 5, 0]], "nearest_image_Å": 12.4}, "run_times": ["r²SCAN relaxation in VASP, with core levels and a triplet's single point, 2 runs (160 to 161 atoms): 496 to 1,605 s each on 16 vCPUs (AMD EPYC, Intel Xeon).", "r²SCAN relaxation of the perfect cell in VASP, with core levels (160 atoms): 205 s on 16 vCPUs (AMD EPYC).", "r²SCAN single point in VASP, and its Bader charges in critic2, 3 runs (160 to 161 atoms): 228 to 252 s each on 16 vCPUs (AMD EPYC, Intel Xeon).", "r²SCAN single points without a core hole and with each, in VASP, from a semilocal warm-up, 4 runs (160 to 161 atoms): 252 to 479 s each on 16 vCPUs (AMD EPYC, Intel Xeon).", "HSE06 single point without a core hole, in VASP, from a semilocal warm-up, 3 runs (160 to 161 atoms): 359 to 627 s each on 16 vCPUs (AMD EPYC, Intel Xeon).", "HSE06 single point with a core hole, in VASP, from a semilocal warm-up, 6 runs (160 to 161 atoms): 337 to 424 s each on 16 vCPUs (AMD EPYC, Intel Xeon).", "PBEsol single points without a core hole and with each, in VASP, from a semilocal warm-up, 4 runs (160 to 161 atoms): 89 to 290 s each on 16 vCPUs (AMD EPYC, Intel Xeon).", "PBEsol single point without a core hole, in VASP, from a semilocal warm-up (160 atoms): 59 s on 16 vCPUs (Intel Xeon)."]}